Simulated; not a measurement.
{"formula": "LaY5Te6", "space_group": "C2/m", "property": "relaxed structure and formation energy", "method": {"name": "r²SCAN+rVV10", "program": "dft"}, "notes": ["A learned potential took the relaxation's first steps, and DFT finished it. No distortion of lower symmetry was looked for, except any that an order of spins or orbitals brings, so the crystal may be unstable against one.", "The values with spin–orbit coupling rest on a further run, with no atom moved. All the others leave it out.", "The hull is built from a list of measured and predicted phases of these elements, in the same method. Most of those were relaxed by a learned potential and then loosely by DFT, which in a few left the potential's cell as it was.", "In our tests the cohesive energies of 22 transition metals missed by 0.4 eV per atom on average, and a compound carries its elements' errors in proportion.", "The states at the Fermi level are averaged over about 0.1 eV.", "A label such as Y1 counts that element's sites, in the structure's order.", "The formation energy is relative to double hcp La, hcp Y (ferromagnetic in r²SCAN+rVV10, unlike the real metal; the moments lower that metal by about 40 meV per Y atom) and trigonal Te.", "Our list of phases has no other structure of this formula, so none was compared."], "values": {"formation_energy_eV_per_atom": -1.59, "energy_above_hull_meV_per_atom": 32, "cohesive_energy_eV_per_atom": 5.0, "band_gap_eV": 0.0, "states_at_fermi_level_per_eV_per_atom": 0.56, "unenhanced_sommerfeld_coefficient_mJ_per_K2_per_mol_of_atoms": 1.31, "density_g_per_cm3": 6.29, "volume_Å3_per_atom": 29.68, "magnetic_order": "none", "formation_energy_with_spin_orbit_eV_per_atom": -1.581, "band_gap_with_spin_orbit_eV": 0.0, "states_at_fermi_level_with_spin_orbit_per_eV_per_atom": 0.55, "dimensions_of_bonding": 3, "is_polar": false, "nearest_neighbours_Å": {"Y–Te": 3.02, "La–Te": 3.17}, "neighbours": {"La": "6 Te (2 at 3.17 and 4 at 3.21 Å) [LaTe₆ octahedron]", "Y1": "6 Te (2 at 3.02 and 4 at 3.10 Å) [YTe₆ octahedron, angles 86 to 94°]", "Y2": "6 Te (2 at 3.06, 2 at 3.09 and 2 at 3.10 Å) [YTe₆ octahedron]", "Y3": "6 Te (2 at 3.05, 2 at 3.07 and 2 at 3.10 Å) [YTe₆ octahedron, angles 86 to 95°]", "Te1": "5 Y (1 at 3.02, 2 at 3.05 and 2 at 3.06 Å) and 1 La at 3.17 Å", "Te2": "5 Y (1 at 3.07, 1 at 3.09 and 3 at 3.10 Å) and 1 La at 3.21 Å"}, "lowest_mixture_of_other_formulas": [{"formula": "YTe", "space_group": "P6_3/mmc", "share_of_atoms": 0.833, "formation_energy_eV_per_atom": -1.578, "structure_is_by_analogy": true}, {"formula": "LaTe", "space_group": "Fm-3m", "share_of_atoms": 0.167, "formation_energy_eV_per_atom": -1.842, "structure_is_from": "the Materials Project"}], "energy_above_that_mixture_meV_per_atom": 32}, "structure": {"cell": {"a": 7.574, "b": 13.15, "c": 7.586, "beta": 109.47}, "sites": [["La", "2a", 0, 0, 0], ["Y", "2d", 0, 0.5, 0.5], ["Y", "4g", 0, 0.3334, 0], ["Y", "4h", 0, 0.1575, 0.5], ["Te", "4i", 0.2617, 0, 0.7499], ["Te", "8j", 0.2416, 0.3272, 0.7417]], "relaxed_in": "r²SCAN+rVV10", "before_relaxation": {"source": "a calculated one from the Alexandria database", "space_group": "C2/m", "cell": {"a": 7.625, "b": 13.233, "c": 7.61, "beta": 109.59}, "sites": [["La", "2a", 0, 0, 0], ["Y", "2d", 0, 0.5, 0.5], ["Y", "4g", 0, 0.3323, 0], ["Y", "4h", 0, 0.1573, 0.5], ["Te", "4i", 0.2622, 0, 0.7512], ["Te", "8j", 0.2415, 0.3276, 0.7415]]}}, "notes_on_the_results": {"notes": ["Through its 6 Te, La shares edges with 12 Y, and corners with 6 Y. Through their 6 Te, Y1 and Y3 each share edges with 2 La and 10 Y, and corners with 2 La and 4 Y (Y–Te–Y 174 to 176°). Through its 6 Te, Y2 shares edges with 3 La and 9 Y, and corners with 6 Y (Y–Te–Y 174 to 176°).", "The YTe in the mixture lies 35 meV per atom below a measured form, which is in space group Fm-3m (COD 9008769).", "The relaxed crystal is itself among the listed phases, one from Alexandria.", "No lower state came from starting with parallel spins."], "on_the_method": {"known_error": "On compounds with a large volume per atom in our tests, it missed measured formation enthalpies by 0.06 eV per atom and volumes by 1.7% on average. Its competing phases and elements may have used any of our builds. Put on one zero, their energies agreed within 0.13 meV per atom in nine of ten, but about one magnetic run in fifty ended in another state."}}, "run_times": {"relaxation_and_ground_state": ["The learned potential PET-MAD, first guess at the structure, which DFT may not use (12 atoms): 17 s on 4 vCPUs (AMD EPYC).", "r²SCAN+rVV10 single point (12 atoms, 3×3×3 k-mesh, spin-polarised): 18 s on 4 vCPUs (AMD EPYC).", "r²SCAN+rVV10 single point, 4 runs (12 atoms): from 7 s (96 k-points, light settings) to 16 s (294 k-points) on 16 vCPUs (AMD EPYC), summing to 45 s.", "r²SCAN+rVV10 relaxation (12 atoms, 5×5×5 k-mesh, 5 steps): 17 s on 16 vCPUs (AMD EPYC).", "r²SCAN+rVV10 single point with band energies (12 atoms, 135 k-points, bands at 189 k-points): 20 s on 16 vCPUs (AMD EPYC).", "r²SCAN+rVV10 single point with density of states (12 atoms, 4×4×4 k-mesh, 8×8×8 k-mesh for the density of states): 13 s on 16 vCPUs (AMD EPYC).", "r²SCAN+rVV10+SOC single point with density of states (12 atoms, 4×4×4 k-mesh, 8×8×8 k-mesh for the density of states): 58 s on 16 vCPUs (AMD EPYC).", "Together these used 43 vCPU-minutes."]}}